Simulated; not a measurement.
{"formula": "Mg2Zn2Ga", "space_group": "Immm", "property": "electric field gradients and quadrupole couplings", "method": {"name": "r²SCAN", "program": "dft", "known_error": "In our tests on 74 crystals, 83 quadrupole couplings of various elements lay typically 10% from the measured ones, and within 25% four times in five, though small ones can be far off."}, "notes": ["The gradients are for atoms at rest. Vzz is the tensor's principal value of largest size. A coupling is the size of eQVzz/h, for the isotope's tabulated quadrupole moment Q (Stone, IAEA, INDC(NDS)-0833, 2021)."], "caution": "Some of these results are doubtful; see the notes after them.", "structure": {"cell": {"a": 4.176, "b": 5.11, "c": 8.387}, "sites": [["Mg", "4i", 0, 0, 0.3024], ["Zn", "4g", 0, 0.2645, 0], ["Ga", "2b", 0, 0.5, 0.5]], "relaxed_in": "r²SCAN", "starting_structure": "a calculated one from the Alexandria database"}, "values": {"sites": {"Mg": {"Vzz_1e21_V_per_m2": 0.21, "asymmetry": 0.08, "isotope": "25Mg", "quadrupole_coupling_size_MHz": 0.992, "highest_NQR_line_MHz": 0.297}, "Zn": {"Vzz_1e21_V_per_m2": 2.62, "asymmetry": 0.15, "isotope": "67Zn", "quadrupole_coupling_size_MHz": 7.73, "highest_NQR_line_MHz": 2.31}, "Ga": {"Vzz_1e21_V_per_m2": 8.37, "asymmetry": 0.55, "Vzz_axis": "along c", "isotope": "69Ga", "quadrupole_coupling_size_MHz": 34.6, "highest_NQR_line_MHz": 18.2}}}, "ground_state": {"method": "r²SCAN", "program": "dft", "energy_above_hull_meV_per_atom": 63, "magnetic_order": "none"}, "notes_on_the_results": {"notes": ["By Löwdin's projections, Ga's p orbital along the axis of Vzz holds 1.19 electrons, and the two across it 1.29 each on average. These counts move charge from anions to cations, so they compare only between sites with like neighbours, and to about 0.03 electron. In our tests an imbalance of under 0.2 electron followed the gradient poorly.", "At Mg and Zn, a coarser mesh of k-points may change the gradient by up to a quarter, or by 0.04 × 10²¹ V/m² where it is small."]}, "run_times": {"this_property": ["r²SCAN single point with electric field gradients (5 atoms, 4,800 k-points): 14 s on 16 vCPUs (AMD EPYC).", "r²SCAN single point with electric field gradients (5 atoms, 2,025 k-points): 17 s on 4 vCPUs (AMD EPYC).", "r²SCAN single point (5 atoms, 960 k-points): 16 s on 4 vCPUs (AMD EPYC).", "Together these used 5.9 vCPU-minutes."]}}